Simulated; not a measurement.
{"formula": "CuGa2AsSe2", "space_group": "I-4m2", "property": "surface energy and band edges", "of": {"face": "(1 0 0)", "termination": "CuGa2AsSe2, with CuGa2AsSe2 at 1.98 Å beneath it as cut"}, "method": {"name": "r²SCAN on a slab", "program": "dft", "known_error": "In our r²SCAN tests on ten faces, ionisation energies were 0.8 eV too low on average and up to 1.7 (MgO and ZnO), and seven faces' affinities 0.4 eV off on average and up to 1.2; the surface energy is untested."}, "notes": ["The band edges given are the crystal's own.", "The surface stress is rough: in our test on one face of a metal, it went from 0.8 to 1.9 N/m with the mesh and the thickness.", "The cut breaks 3.0 Cu–Se (2.40 Å), 3.0 Ga–As (2.44 Å) and 3.0 Ga–Se (2.46 Å) bonds per nm², for the two new faces together.", "The slab is bare and stoichiometric. A learned potential (PET-OMat) chose its cut and starting positions, from which r²SCAN relaxed it, with its middle held. A reconstruction may have been missed.", "The remaining notes are on the crystal's structure and ground state.", "r²SCAN puts Cu's and Ag's filled d levels too high, so such a compound's gap is typically 0.6 to 1.1 eV too narrow, and can close."], "caution": "Some of these results are doubtful; see the notes after them.", "values": {"surface_energy_J_per_m2": 0.57, "ionisation_energy_eV": 4.76, "electron_affinity_eV": 4.57, "work_function_eV": 4.37, "gap_at_face_eV": 0.0, "tensile_surface_stress_averaged_over_directions_N_per_m": 0.5, "outer_atoms_move_out_from_slab_middle_A": {"Ga": -0.5, "Se": {"least": 0.09, "greatest": 0.29}, "Cu": -0.55, "As": 0.27}}, "structure": {"cell": {"a": 3.963, "c": 16.921}, "sites": [["Cu", "2a", 0, 0, 0], ["Ga", "4e", 0, 0, 0.3337], ["As", "2c", 0, 0.5, 0.25], ["Se", "4f", 0, 0.5, 0.5803]], "relaxed_in": "r²SCAN", "starting_structure": "a calculated one, made by putting other elements into a structure from the Materials Project or the Crystallography Open Database and relaxing it with the learned potential PET-OMat", "slab": {"atoms": 54, "thickness_A": 17.8, "surface_cell": {"a": 3.96, "b": 16.92, "gamma": 90.0}}}, "ground_state": {"method": "r²SCAN", "program": "dft", "energy_above_hull_meV_per_atom": 12, "magnetic_order": "none"}, "notes_on_the_results": {"notes": ["The face has states of its own at the Fermi level. Moments or a larger reconstruction could open a gap and lower the energy.", "In the slab's middle the Fermi level lies 0.2 eV above the crystal's gap. In a thick crystal, charge would pass between the face and the inside and bend the bands, so the ionisation energy and the affinity may be too high by about as much.", "A calculation of the band edges in HSE06 failed."]}, "run_times": {"this_property": ["The learned potential PET-OMat, first guess at the structure, which DFT may not use (6 atoms): 12 s on 4 vCPUs (Intel Xeon).", "The learned potential PET-OMat, screening and relaxations of candidate slabs, 3 runs (at most 128 atoms): from 24 s (1 face) to 3.0 min (13 faces) on 16 vCPUs, summing to 4.2 min.", "r²SCAN relaxation in a fixed cell, 7 runs (cell with vacuum): from 12 s (24 atoms, 16 k-points, 4 steps) to 4.5 min (54 atoms, 30 k-points, 7 steps) on 16 vCPUs (AMD EPYC), summing to 10 min.", "r²SCAN single point, 5 runs: from 24 s (24 atoms, 9 k-points, cell with vacuum) to 60 s (36 atoms, 6 k-points, cell with vacuum) on 4 vCPUs, summing to 3.1 min.", "r²SCAN single point, 7 runs: from 29 s (36 atoms, 25 k-points, cell with vacuum) to 3.9 min (54 atoms, 56 k-points, cell with vacuum) on 16 vCPUs (AMD EPYC), summing to 9.3 min.", "r²SCAN single point with band energies, 3 runs (cell with vacuum): from 67 s (36 atoms, 25 k-points, bands at 28 k-points) to 4.2 min (54 atoms, 56 k-points, bands at 21 k-points) on 16 vCPUs (AMD EPYC), summing to 7.6 min.", "r²SCAN single point with band energies, 2 runs (6 atoms, bands at 1 k-point): 10 s (144 k-points) and 11 s (147 k-points) on 4 vCPUs (AMD EPYC).", "HSE06 single point with band energies, 2 runs (6 atoms, 147 k-points): 27 s (bands at 3 k-points) and 30 s (bands at 1 k-point) on 16 vCPUs (AMD EPYC).", "HSE06 single point, 3 runs: from 22 s (6 atoms, 147 k-points) to 89 min (36 atoms, 6 k-points, cell with vacuum) on 16 vCPUs (AMD EPYC), summing to 93 min.", "HSE06 single point, unfinished (36 atoms, 12 k-points, cell with vacuum): 5.0 h on 16 vCPUs (AMD EPYC).", "Together these used 114 vCPU-hours.", "These runs were for 3 cuts of its faces together."]}}